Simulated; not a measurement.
{"material": "amorphous Al₆₁La₂₅Zr₁₄ oxide", "nominal_atomic_percent": {"Al": 23.74, "La": 9.73, "O": 61.09, "Zr": 5.45}, "how_its_cells_were_made": "The learned potential PET-MAD-S 1.6 cooled 6 melts of about 101 atoms (starting temperature 3300 to 3900 K) at 72 to 85 K/ps, with its pressure corrected to DFT's, to 45% of their starting temperature, and then to 300 K in a few ps. VASP, in r²SCAN+rVV10 without spin, then relaxed each glass's atoms and volume at 0 K. Springs kept the hot anions from pairing. So fast a quench leaves more disorder than a real glass has, and the composition may really crystallise or unmix.", "cell": "Number 5 of 6. One cell's values scatter about the glass's.", "atoms_in_the_cell": {"Al": 24, "La": 10, "O": 61, "Zr": 5}, "structure": {"method": "A learned potential's quench, last relaxed in r²SCAN+rVV10 by our DFT code.", "cubic_cell_side_angstrom": 10.815, "positions_angstrom": {"Al": [[10.22, 0.57, 9.32], [7.22, 0.88, 9.14], [2.97, 9.62, 8.22], [5.38, 10.8, 0.98], [6.32, 9.55, 7.03], [4.52, 5.39, 0.37], [5.8, 7.98, 0.17], [2.61, 5.22, 8.43], [4.7, 4.33, 3.24], [10.34, 5.48, 8.27], [7.18, 1.34, 5.59], [4.61, 1.1, 7.05], [1.9, 7.25, 6.42], [0.74, 3.32, 10.11], [6.97, 1.69, 2.72], [6.88, 6.43, 2.48], [8.13, 3.25, 7.48], [9.38, 10.79, 6.29], [9.85, 6.84, 2.19], [3.6, 3.43, 6.31], [10.76, 8.85, 7.52], [1.93, 6.61, 3.28], [5.82, 5.43, 8.79], [4.53, 7.55, 6.74]], "La": [[1.19, 7.39, 10.54], [0.62, 2.26, 6.64], [8.32, 3.98, 0.11], [2.11, 10.5, 1.08], [10.14, 5.51, 5.11], [4.51, 2.55, 10.1], [4.6, 8.6, 3.51], [9.0, 10.13, 1.19], [10.26, 2.01, 3.11], [0.89, 9.45, 4.34]], "O": [[7.15, 4.77, 7.81], [7.69, 2.56, 9.08], [1.66, 8.99, 7.0], [10.2, 8.39, 9.09], [1.16, 6.91, 4.84], [6.12, 5.35, 3.6], [2.83, 6.85, 7.87], [8.42, 5.83, 1.9], [8.65, 1.53, 6.84], [6.2, 0.39, 7.74], [5.17, 5.97, 7.11], [4.74, 9.18, 0.85], [7.93, 6.3, 5.49], [9.73, 4.18, 7.26], [8.59, 10.79, 9.67], [4.64, 2.79, 7.58], [10.81, 3.45, 4.73], [6.51, 0.04, 2.29], [0.97, 4.96, 9.25], [0.19, 6.72, 7.2], [6.08, 7.05, 9.52], [3.26, 0.51, 8.01], [7.62, 8.55, 7.72], [5.92, 8.35, 5.69], [0.13, 0.17, 0.01], [6.1, 4.56, 10.48], [10.63, 0.61, 5.15], [8.06, 1.51, 4.06], [7.45, 8.57, 0.23], [9.82, 8.99, 6.01], [7.13, 3.16, 5.93], [6.96, 8.02, 3.23], [0.04, 3.67, 0.88], [3.07, 5.29, 3.24], [2.33, 2.98, 10.68], [7.66, 10.29, 5.75], [9.17, 5.92, 9.5], [2.75, 5.89, 0.55], [2.2, 2.5, 2.86], [2.25, 4.22, 7.05], [0.53, 5.84, 2.45], [9.59, 7.73, 3.71], [10.16, 8.02, 0.97], [4.54, 4.12, 5.06], [3.99, 1.0, 1.31], [3.41, 7.65, 5.4], [5.34, 0.93, 5.41], [2.26, 8.17, 2.56], [4.08, 4.97, 9.36], [8.21, 2.19, 1.55], [10.71, 2.26, 9.05], [5.49, 6.65, 1.33], [0.13, 10.6, 2.57], [2.36, 9.21, 9.82], [4.25, 4.02, 1.47], [3.17, 10.47, 3.65], [6.02, 0.75, 10.39], [5.48, 2.59, 3.14], [10.55, 10.68, 7.73], [4.61, 9.03, 7.71], [2.89, 1.97, 5.59]], "Zr": [[3.79, 1.51, 3.78], [7.99, 8.24, 5.01], [2.05, 4.16, 1.67], [8.29, 7.79, 9.38], [6.36, 4.97, 5.8]]}}, "density": {"method": "The volume that VASP's r²SCAN+rVV10 gave after the learned potential's quench.", "known_error": "It was 4% from the measured density (root mean square) in 45 oxide glasses and dense films.", "g_per_cm3": 4.55}, "thermal_conductivity": {"method": "Calculated by the harmonic theory of Allen and Feldman, in r²SCAN+rVV10 without spin, by our plane-wave PAW DFT code. That relaxed the cell's atoms again at its volume, to 0.003 eV/Å, and found its force constants by perturbation theory, at 500 eV and Γ. They were interpolated to 4×4×4 wavevectors, with the long-ranged forces of the Born charges. A mode's diffusivity sums its couplings to the others by the heat flux, and we gave that sum's delta function a Gaussian's standard deviation of 1.3 meV, which is four spacings of the lower half of the modes. The modes have Bose–Einstein statistics, and the structure is frozen at every temperature. Anharmonicity, the long free paths of sound waves, any electrons' heat and a film's interfaces are left out.", "known_error": "It usually reads low, and it failed its check on films. For about 55 bulk oxide glasses at room temperature, it gave a median 0.8 of the measured value, and 0.65 to 1.1 for eight in ten. About a quarter of those were measured as diffusivities, which we multiplied by our own heat capacities. For 19 oxide and nitride films the median was 0.8 too, but that range was 0.5 to 1.6, and it predicted the changes between one laboratory's films no better than assuming none. In–Zn and In–Ga–Zn oxides read 0.45 to 0.75, and no oxide of Hf or Zr could be checked. Other temperatures are nearly unchecked, and the cold values can be much lower still, as Si₃N₄'s was at 100 K.", "at_300_k_w_per_m_k": 0.969, "along_x_y_and_z_at_300_k_w_per_m_k": [1.02, 0.981, 0.908], "by_temperature_w_per_m_k": {"100 K": 0.435, "150 K": 0.635, "200 K": 0.783, "250 K": 0.891, "300 K": 0.969, "400 K": 1.07, "500 K": 1.13, "600 K": 1.16}}, "dielectric_response": {"method": "Perturbation theory in r²SCAN+rVV10 by our DFT code, on a shifted 2×2×2 mesh, with the ions' part from the harmonic modes at Γ. One soft mode can dominate that part in a cell.", "known_error": "These weren't themselves checked against measurements. In 356 oxide cells both constants were a median 2% above those of a method in VASP, whose static constant erred by about 25% against measured oxides. That one was 1.6 to 1.8 times too high for five of nine films with much La or Zr, and only 0.4 to 0.6 of the four highest measured constants, those of Nb₂O₅, SrTa₂O₆, LaLuO₃ and a bismuth borate.", "electronic_dielectric_constant": 3.5, "static_dielectric_constant": 17.0, "mean_born_charges_e": {"Al": 2.78, "La": 4.05, "O": -2.14, "Zr": 4.68}}, "run_times": ["r²SCAN+rVV10 relaxation, perturbation theory with a field and Allen–Feldman sums in our DFT code (100 atoms): 462 s on 16 vCPUs (AMD EPYC)."]}